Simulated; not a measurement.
{"formula": "Bi2Te3", "space_group": "R-3m", "property": "the elastic constants, and the bulk, shear and Young's moduli", "method": {"name": "small strains, starting from the crystal as relaxed in AM05", "program": "VASP 6.6.1", "run_in": "AM05", "as_run": ["VASP strained the relaxed crystal, in AM05."], "by_quantity": ["elastic constant C₁₁, elastic constant C₁₂, elastic constant C₁₃, elastic constant C₃₃, elastic constant C₄₄, elastic constant C₆₆: AM05; from a calculation that gave no moduli"], "in_general": "The cell is strained slightly along each independent direction, its atoms are relaxed, and the elastic constants are read from the stresses, in the ground state's own method and magnetic order. The moduli are Hill's means for a dense polycrystal at 0 K. They say how a perfect crystal gives at first, and nothing of when it yields or breaks. Our DFT code, VASP or ABINIT gives the forces and stresses, and our own scripts fit the constants to them. Outside our DFT code they also relax the atoms, and they correct VASP's stress for its cutoff."}, "notes": ["VASP strained the relaxed crystal, in AM05."], "caution": "Some of these results are doubtful; see the notes after them.", "values": {"bulk_modulus_in_GPa": null, "shear_modulus_in_GPa": null, "Young's_modulus_in_GPa": null}, "structure": {"cell": {"a": 4.368, "c": 45.776}, "sites": [["Bi", "6c", 0, 0, 0.3777], ["Te", "3a", 0, 0, 0], ["Te", "6c", 0, 0, 0.2516]], "relaxed_in": "AM05", "starting_structure": "a measured one from the Crystallography Open Database"}, "notes_on_the_results": {"notes": ["Elastic constants in GPa (atoms relaxed under strains of about 1%, x along a and y in the plane of a and b): C₁₁ = 35.9, C₁₂ = 8.9, C₁₃ = 0.2, C₃₃ = 0.4, C₄₄ = 0.1, C₁₄ = −0.1.", "Hill's mean would give a bulk modulus of 5.3 GPa and a shear modulus of 3.5 GPa. Those may be far off, and don't count as results, since the strain ε₃ costs too little to tell whether the crystal is mechanically stable."], "on_the_method": {"caveats": ["Its layers, chains or molecules are all but unbound in this functional, so its volume probably depends on where the relaxation stopped."]}}, "run_times": {"this_calculation": ["The learned potential PET-OMat, finite-difference Hessian to precondition DFT's relaxation, 5 runs (5 atoms): 8 to 10 s each on 4 vCPUs (AMD EPYC), summing to 46 s.", "VASP, AM05 relaxation in a fixed cell for the elastic constants, 5 runs (5 atoms, 256 k-points): from 5.0 min (2 steps) to 32 min (3 steps) on 16 vCPUs, summing to 98 min.", "VASP, AM05 single point for the elastic constants (5 atoms, 256 k-points): 5.8 min on 16 vCPUs (AMD EPYC).", "Together these used 28 vCPU-hours."]}}